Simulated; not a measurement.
{"formula": "CdZnNi2F8", "space_group": "Cmmm", "property": "electric field gradients and quadrupole couplings", "method": {"name": "r²SCAN+U (U = 2.4 eV on Ni)", "program": "our DFT code", "known_error": "In our tests on 74 crystals, none a known magnet or with a U, 83 quadrupole couplings lay typically 10% from the measured ones, but small ones can be far off, and in four salts with nearly degenerate d orbitals Fe's Mössbauer splittings were mostly 1.6 to 3 times too large."}, "notes": ["The gradients are for atoms at rest. Vzz is the tensor's principal value of largest size. A coupling is the size of eQVzz/h, for the isotope's tabulated quadrupole moment Q (Stone, IAEA, INDC(NDS)-0833, 2021). A site's number counts its element's sites in the structure's order.", "The gradient at Ni is less sure than the known error says. In our repeats of gradients over 0.3 × 10²¹ V/m² that passed our other checks, our DFT code's and VASP's sizes differed by over a quarter at 17 of 48 sites of Ni and 12 of 44 of Ir, against 4% of all others.", "The gradients are those of the magnetic state, whose order, uneven filling of the orbitals or slight distortion can give a site a gradient or an asymmetry that the structure's symmetry forbids. Where it makes a site's atoms differ, the largest is given. An NQR line leaves out the hyperfine field of that order, which would split it.", "The remaining notes are on the crystal's structure and ground state.", "In our tests on five chlorides and bromides, the gap in r²SCAN with a U was up to 1.5 eV too narrow. We have tested no fluoride, whose gap may be several eV too narrow.", "r²SCAN+U can choose the wrong magnetic order, or give one to a crystal that really has none."], "caution": "Some of these results are doubtful; see the notes after them.", "values": {"sites": {"Cd": {"Vzz_1e21_V_per_m2": 4.93, "asymmetry": 0.16}, "Zn": {"Vzz_1e21_V_per_m2": 1.45, "asymmetry": 0.18, "Vzz_axis": "along b (towards a neighbouring F)", "isotope": "67Zn", "quadrupole_coupling_size_MHz": 4.28, "highest_NQR_line_MHz": 1.28}, "Ni": {"Vzz_1e21_V_per_m2": -2.21, "asymmetry": 0.16, "isotope": "61Ni", "quadrupole_coupling_size_MHz": 8.68, "highest_NQR_line_MHz": 4.36}, "F1": {"Vzz_1e21_V_per_m2": -7.87, "asymmetry": 0.22}, "F2": {"Vzz_1e21_V_per_m2": -9.53, "asymmetry": 0.26}, "F3": {"Vzz_1e21_V_per_m2": -8.31, "asymmetry": 0.82}}}, "structure": {"cell": {"a": 6.742, "b": 6.82, "c": 6.378}, "sites": [["Cd", "2a", 0, 0, 0], ["Zn", "2d", 0, 0, 0.5], ["Ni", "4l", 0, 0.5, 0.2581], ["F", "4i", 0, 0.3211, 0], ["F", "4j", 0, 0.3049, 0.5], ["F", "8o", 0.2052, 0, 0.2702]], "relaxed_in": "r²SCAN+U (U = 2.4 eV on Ni)", "starting_structure": "a calculated one from the Alexandria database"}, "ground_state": {"method": "r²SCAN+U", "program": "our DFT code", "energy_above_hull_meV_per_atom": 30, "magnetic_order": "antiferromagnetic"}, "notes_on_the_results": {"notes": ["Where the asymmetry is near 1, Vzz's sign and axis say little."]}, "run_times": {"this_property": ["Our DFT code, r²SCAN+U single point with electric field gradients (24 atoms, 128 k-points, spin-polarised): 35 s on 16 vCPUs (Intel Xeon)."]}}